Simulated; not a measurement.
{"formula": "Na3SmMn3O3(AsO4)3", "space_group": "P6_3/m", "property": "magnetic ground state among collinear orders", "method": {"name": "r²SCAN+U (U = 1.7 eV on Mn)", "program": "our DFT code", "known_error": "On oxides and halides with a U in our tests, it told rightly whether a magnet has a net moment or is an antiferromagnet in 158 of 184, missed measured ordered moments by 0.3 μB on average, and gave an order to 10 of 11 that really have none. Its competing phases and elements may have used any of our builds. Put on one zero, their energies agreed within 0.13 meV per atom in nine of ten, but about one magnetic run in fifty ended in another state."}, "notes": ["The moments are spins alone, and a site's is that within a sphere whose radius is about 0.4 of its atom's shortest bond.", "A label such as O1 counts that element's sites, in the structure's order.", "Sm is calculated as trivalent, with its 4f electrons held in the core, so their moment and levels are left out. Its PAW file is pslibrary's, regenerated with an added f projector that was set by agreement with VASP.", "Sm's empty 4f level may really lie below the conduction band, and narrow the gap.", "In our tests on oxides, the gap in r²SCAN with a U missed measured ones by 0.5 eV on average, and was about as often too wide as too narrow."], "caution": "Some of these results are doubtful; see the notes after them.", "values": {"magnetic_order_without_4f_moments": "ferromagnetic", "kind_of_order_is_decided_in_this_method": true, "net_moment_without_4f_moments_μB_per_formula_unit": 12.0, "magnetisation_without_4f_moments_T": 0.44, "site_moments_without_4f_moments_μB": {"Mn": 3.34, "O1": -0.03, "O3": 0.06}, "list_of_orders": [{"order": "parallel spins", "energy_meV_per_magnetic_atom": 0}, {"order": "spins opposed in none of the Mn–Mn pairs at 3.00 Å and 1/3 at 5.56 Å", "energy_meV_per_magnetic_atom": 0.6}, {"order": "spins opposed in none of the Mn–Mn pairs at 3.00 Å and 2/3 at 5.56 Å", "energy_meV_per_magnetic_atom": 1.1}, {"order": "spins opposed in 1/3 of the Mn–Mn pairs at 3.00 Å and 1/3 at 5.56 Å", "energy_meV_per_magnetic_atom": 11.6}, {"order": "spins opposed in all of the Mn–Mn pairs at 3.00 Å and 2/3 at 5.56 Å", "energy_meV_per_magnetic_atom": 34}]}, "structure": {"cell": {"a": 11.114, "c": 6.005}, "sites": [["Na", "6h", 0.1024, 0.2628, 0.25], ["Sm", "2c", "1/3", "2/3", 0.25], ["Mn", "6g", 0.5, 0, 0], ["As", "6h", 0.3993, 0.2134, 0.25], ["O", "6h", 0.0868, 0.6136, 0.25], ["O", "6h", 0.2294, 0.1532, 0.25], ["O", "6h", 0.4164, 0.0707, 0.25], ["O", "12i", 0.1754, 0.4837, 0.5199]], "relaxed_in": "r²SCAN+U (U = 1.7 eV on Mn)", "starting_structure": "a measured one from the Crystallography Open Database"}, "ground_state": {"method": "r²SCAN+U", "program": "our DFT code", "energy_above_hull_meV_per_atom": 0}, "notes_on_the_results": {"notes": ["By their coarse meshes of k-points, the list's energies can be several meV off.", "This is the lowest state found from 12 collinear starts. The list's distances and energies, per Mn, are from rougher runs with fewer k-points, on the structure relaxed from parallel spins. With the full k-points, and relaxed only where that promised a gain, the best other state lies 0.6 meV per Mn higher. The list leaves out further states, from +12.1 up.", "The electrons with a U may settle in several states, and this is the lowest that a search found in this cell."]}}